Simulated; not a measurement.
{"what": "The passage of one H₂S molecule from the gas through graphene with a six-atom hole (one ring) whose 6 rim atoms are replaced by N.", "series": ["Gases through graphene with a six-atom hole (one ring) whose 6 rim atoms are replaced by N (the gas changes)", "H₂S through openings in graphene (the opening changes)"], "method": "Plane-wave PAW DFT in VASP 6.6.1, with Gaussian smearing of 0.05 eV, and a correction of the energy for the cell's dipole. Structures, and every value that names no other method, are from r²SCAN+rVV10 on a shifted 2×2 k-mesh, at its own lattice constant. Structures, paths and vibrations are on quicker settings (450 eV, coarser grids and softer datasets), and the values under energies are single points at 500 eV. At each minimum and top the next lower total moment was tried too. So was the next higher, if the free guest and the empty sheet have that much, if moments were opposed, or if the gap for turning a spin was under 1.2 eV. Where a low-lying state had two or more unpaired electrons on separate atoms, one start with those opposed was tried as well. The values of HSE06+D3(BJ), rev-vdW-DF2, RPBE+D3(0) are single points at those structures, from r²SCAN+rVV10's lowest spin state and any of another total within 0.4 eV, and not their own minima or saddles. D3 is added by the library dftd3, with no three-body term. Each value under energies includes the change that r²SCAN+rVV10 gave on a shifted 4×4 k-mesh. The periodic cell is neutral, with one guest, and the sheet free-standing, with no substrate or field. Spin is collinear, with no spin–orbit coupling. Energies are static, with no zero-point or thermal terms, except where they say so.", "search": "The learned potential PET-MAD-S 1.6 proposed the structures. It relaxed the gas from 36 random places and turns within the sheet, each at a fixed height and within 3.0 Å of the defect's middle, and from ten above it. From 3 of the lowest of those in which the gas and the sheet stayed whole, it pulled the gas out to both sides, which gave 3 whole ways through. r²SCAN+rVV10 followed the lowest 2 unlike ones from end to end, by our own optimiser: each image was relaxed across the path, with a spring to its proposed place, and the saddles of any highest humps were then converged with no spring. A saddle's order was tested only in the gas's own vibrations. Minima were relaxed in r²SCAN+rVV10 with every atom free and the cell fixed. No way was tried on which the gas comes out in pieces or changes atoms with the sheet, and reactions weren't searched for, so a lower route or minimum may exist.", "lab_check": "This kind missed four of its five marks against measurements, in r²SCAN+rVV10, one of them only for want of two rates. The barriers out of bilayer silica's cage for Ar, Kr and Xe are 1% under, 11% over and 22% over those that we infer from release temperatures on Ru (Zhong et al., Adv. Funct. Mater. 29, 1806583), so their rise from Ar to Xe is 57% too steep. Ten wells on graphene are 19% deeper in all than values scaled from graphite's, and neon's twice as deep. Three wells' heights are within 4%. Of twelve measured limits on rates through perfect sheets, ten are met, and for two we have no rate. We found no measured barrier for a known vacancy, boundary or hole, so those are unchecked.", "known_errors": "The search can miss a lower path or minimum. Eight random cases were searched again, harder and from another seed: seven gave the same within 2 meV, and one a top 16% higher. In cells 1.8 times as large, three cases on graphene and h-BN had tops and wells within 7%. The other functionals are at the main one's lattice constant, so part of their spread is strain. In graphene and h-BN, RPBE gains about 0.8 eV for each Å by which the sheet's bonds lengthen in all, which can be most of a low barrier, and rev-vdW-DF2 a third of that. On the chalcogenides that turns the relaxations' noise into up to 0.01 eV, or all of helium's well. ", "definitions": "Energies count from the free, relaxed gas and the empty sheet, unless they say otherwise. The path runs from above the sheet to below it. A height is that of the gas's centre of mass over the sheet's middle plane, as that lies about the opening. A well is a minimum in which the gas is whole, and none of its atoms lies within 1.2 times their covalent radii's sum of one of the sheet's. A minimum that fails that test counts as bonded, but for a noble gas's. The energy that is simply called the well's is that of the lowest before the path's first hump, or where the faces are alike, of any deeper one after its last, whose mirror image would come first. One within the opening is any between the first and last humps, and can lie outside the sheet. The contacts are the shortest, and the tightest for the atoms' covalent radii, and needn't be whole shells. An element's widening is the mean move, away from the gas and within the sheet's plane, of its atom that is nearest to the gas and any up to 0.3 Å further. A tilt is the angle of the line from its S to the mean of its H from the upward normal.", "empty_sheet": {"cell": "C60N6", "lattice_constant_A": 2.456, "faces_are_alike": true, "widest_straight_channel_radius_to_the_nuclei_A": 2.84, "buckling_A": 0.0, "cell_moment_muB": 0, "about": "It was relaxed from the lowest form that an earlier search, in our DFT code, had found from starts near the plain cut. One whose atoms have hopped to other sites could be lower.", "largest_move_as_the_opening_relaxed_A": 0.07}, "free_gas": {"bonds_A": ["S–H 1.340", "S–H 1.340"], "moment_muB": 0}, "outcome": "In r²SCAN+rVV10 the cell's moment at the top isn't that of the empty sheet and the free gas, so the top and any rate assume that the spin changes freely on the way. The search met a minimum in which the gas has broken, 0.51 eV under the free gas in r²SCAN+rVV10, which includes any change in the sheet's own form. The barrier to that wasn't calculated.", "energies": {"top_over_the_free_gas_eV": {"r²SCAN+rVV10": 0.79, "HSE06+D3(BJ)": 1.03, "rev-vdW-DF2": 0.7, "RPBE+D3(0)": 0.93}, "well_over_the_free_gas_eV": {"r²SCAN+rVV10": -0.48, "HSE06+D3(BJ)": -0.46, "rev-vdW-DF2": -0.46, "RPBE+D3(0)": -0.44}, "well_after_the_top_over_the_free_gas_eV": {"r²SCAN+rVV10": -0.42, "HSE06+D3(BJ)": -0.41, "rev-vdW-DF2": -0.4, "RPBE+D3(0)": -0.37}, "bonded_minimum_over_the_free_gas_eV": {"r²SCAN+rVV10": -0.51, "HSE06+D3(BJ)": -0.41, "rev-vdW-DF2": -0.65, "RPBE+D3(0)": -0.23}, "top_over_the_well_eV": {"r²SCAN+rVV10": 1.28, "HSE06+D3(BJ)": 1.49, "rev-vdW-DF2": 1.17, "RPBE+D3(0)": 1.37}}, "agreement": {"top_over_the_free_gas": "The 4 functionals span 0.33 eV (42% of r²SCAN+rVV10's value), and agree on the sign.", "well_over_the_free_gas": "The 4 functionals span 0.040 eV (8% of r²SCAN+rVV10's value), and agree on the sign."}, "the_gas's_vibrations_per_cm": {"about": "Harmonic, with the sheet held still, and negative where imaginary. Those under about 100 are within the noise.", "free": [1201, 2704, 2717], "at_the_top": [120, 167, 208, 227, 522, 1048, 2463, 2724], "along_the_path": -187}, "what_zero_point_energy_would_add_to_the_top_eV": 0.053, "rates": {"about": "Passages a second through one opening, from the gas at 1 bar, by harmonic transition-state theory with no tunnelling: the prefactor times exp(−top/kT). The prefactor has the ideal gas's free energy, and its vibrations and zero-point energy, free and at the top, with the sheet held still and soft or imaginary modes taken as at least 50 cm⁻¹. It counts one saddle, however many alike there are, and assumes that the opening is empty, so it's rough, by a factor of ten or more. A method whose rate would exceed that at which the gas arrives at the channel is left out.", "at_25_C": {"the_gas's_entropy_J_per_mol_K": 206, "log10_of_arrivals_per_s": 8.8, "log10_of_the_prefactor_per_s": 3.9, "log10_of_the_rate_per_s": {"r²SCAN+rVV10": -9.4, "HSE06+D3(BJ)": -13.5, "rev-vdW-DF2": -7.9, "RPBE+D3(0)": -11.8}, "spread_in_decades": 5.6}, "at_400_C": {"the_gas's_entropy_J_per_mol_K": 235, "log10_of_arrivals_per_s": 8.6, "log10_of_the_prefactor_per_s": 4.6, "log10_of_the_rate_per_s": {"r²SCAN+rVV10": -1.4, "HSE06+D3(BJ)": -3.2, "rev-vdW-DF2": -0.7, "RPBE+D3(0)": -2.4}, "spread_in_decades": 2.5}}, "well_before_the_top": {"height_A": 2.22, "from_the_axis_A": 0.01, "tilt_degrees": 180, "own_bonds_A": ["S–H 1.348", "S–H 1.348"], "closest_contacts_A": ["H to N 2.30", "H to N 2.31"], "bader_charge_e": 0.0, "largest_move_of_a_sheet_atom_A": 0.02, "cell_moment_muB": 0}, "well_after_the_top": {"height_A": -2.24, "from_the_axis_A": 0.24, "tilt_degrees": 67, "own_bonds_A": ["S–H 1.342", "S–H 1.343"], "closest_contacts_A": ["S to N 3.44", "S to N 3.45", "H to N 2.85", "H to N 2.86", "S to N 3.64", "S to N 3.66"], "bader_charge_e": 0.01, "largest_move_of_a_sheet_atom_A": 0.03, "cell_moment_muB": 0}, "bonded_minimum": {"height_A": -1.3, "from_the_axis_A": 1.39, "tilt_degrees": 23, "own_bonds_A": ["S–H 2.067", "S–H 2.060"], "closest_contacts_A": ["S to N 1.75", "H to N 1.04", "H to N 1.05"], "bader_charge_e": 1.02, "largest_move_of_a_sheet_atom_A": 0.42, "cell_moment_muB": 0}, "top_of_the_path": {"height_A": -0.28, "from_the_axis_A": 0.12, "tilt_degrees": 159, "own_bonds_A": ["S–H 1.357", "S–H 1.336"], "closest_contacts_A": ["H to N 1.88", "S to N 2.73", "S to N 2.79", "S to N 2.80", "S to N 2.93", "S to N 2.93"], "bader_charge_e": 0.52, "widening_A": {"N": 0.02}, "largest_move_of_a_sheet_atom_A": 0.03, "cell_moment_muB": {"r²SCAN+rVV10": 0.93, "HSE06+D3(BJ)": 0.98, "rev-vdW-DF2": 0.87, "RPBE+D3(0)": 0.84}, "energy_of_deforming_the_sheet_alone_eV": 0.04}, "path": {"about": "In r²SCAN+rVV10 on the quicker settings and the coarser mesh, with the smearing's entropy. Here energies count from the first image, in which the gas is already near the sheet, at about -0.19 eV from the free gas. The images include the saddles that were climbed. The others are only roughly relaxed, on springs, and can lie a few per cent over those. Of two humps that mirror each other only one was climbed.", "images_height_A": [3.78, 3.26, 2.74, 2.23, 1.75, 1.25, 0.72, -0.28, -0.37, -0.85, -1.33, -1.73, -2.22, -2.74, -3.26, -3.78], "images_eV": [0.0, -0.1, -0.21, -0.28, -0.18, 0.15, 0.64, 1.03, 0.91, 0.52, 0.24, 0.11, 0.06, 0.08, 0.12, 0.15], "images_tilt_degrees": [175, 175, 177, 180, 172, 153, 146, 159, 122, 129, 142, 169, 175, 174, 175, 175], "images_cell_moment_muB": [0.0, 0.0, 0.0, 0.0, 0.0, 0.0, 0.0, 1.0, 0.0, 0.0, 0.0, 0.0, 0.0, 0.0, 0.0, 0.0], "saddles": [{"height_A": -0.28, "eV": 1.03}], "other_paths_tops_eV": [1.03]}, "structures": {"about": "Cartesian positions in Å, from r²SCAN+rVV10, of the guest and then of 24 of the sheet's atoms about its way.", "cell": [[14.737, 0.0, 0.0], [-7.368, 12.762, 0.0], [0.0, 0.0, 14.0]], "empty": ["C -1.17 3.50 0.00", "N 0.00 2.84 0.00", "C 2.45 -2.76 0.00", "C 3.67 -3.53 0.00", "N 2.46 -1.42 0.00", "N 2.46 1.42 0.00", "C 3.62 0.74 0.00", "C 1.17 3.50 0.00", "C 2.45 2.76 0.00", "C 3.62 -0.74 0.00", "C 4.89 -1.41 0.00", "C -3.67 -3.53 0.00", "C -4.89 -1.41 0.00", "C -3.62 0.74 0.00", "C -1.22 -4.94 0.00", "C -2.45 -2.76 0.00", "C -1.17 -3.50 0.00", "C -3.62 -0.74 0.00", "N -2.46 -1.42 0.00", "N -2.46 1.42 0.00", "C -2.45 2.76 0.00", "C 1.22 -4.94 0.00", "N 0.00 -2.84 0.00", "C 1.17 -3.50 0.00"], "well_before_the_top": ["S -0.01 0.00 2.27", "H -0.84 -0.47 1.32", "H 0.83 0.46 1.32", "C -1.16 3.50 -0.01", "N 0.00 2.84 -0.02", "C 2.45 -2.76 -0.01", "C 3.67 -3.53 0.00", "N 2.46 -1.42 -0.02", "N 2.46 1.42 0.00", "C 3.62 0.74 0.00", "C 1.17 3.51 0.00", "C 2.45 2.76 0.00", "C 3.62 -0.74 -0.01", "C 4.89 -1.41 0.00", "C -3.67 -3.53 0.00", "C -4.89 -1.41 0.00", "C -3.62 0.74 -0.01", "C -1.22 -4.94 0.00", "C -2.45 -2.76 0.00", "C -1.17 -3.51 -0.01", "C -3.62 -0.74 0.00", "N -2.46 -1.42 0.00", "N -2.46 1.42 -0.02", "C -2.45 2.76 -0.01", "C 1.22 -4.94 0.00", "N 0.00 -2.84 -0.02", "C 1.16 -3.50 -0.01"], "well_after_the_top": ["S -0.16 0.25 -2.25", "H 0.48 -0.81 -2.78", "H 0.08 -0.17 -0.99", "C -1.17 3.50 0.01", "N 0.00 2.84 0.02", "C 2.45 -2.76 0.00", "C 3.67 -3.53 0.00", "N 2.46 -1.42 0.00", "N 2.46 1.42 0.03", "C 3.62 0.74 0.01", "C 1.16 3.50 0.01", "C 2.45 2.76 0.01", "C 3.62 -0.74 0.00", "C 4.89 -1.41 0.00", "C -3.67 -3.53 0.00", "C -4.89 -1.41 0.00", "C -3.62 0.74 0.01", "C -1.22 -4.94 0.00", "C -2.45 -2.76 0.01", "C -1.17 -3.50 0.00", "C -3.62 -0.74 0.01", "N -2.46 -1.42 0.02", "N -2.46 1.42 0.02", "C -2.45 2.76 0.01", "C 1.22 -4.94 -0.01", "N 0.00 -2.84 0.00", "C 1.17 -3.51 -0.01"], "bonded_minimum": ["S 0.00 -1.42 -1.41", "H -1.64 -0.92 -0.24", "H 1.64 -0.93 -0.26", "C -1.17 3.49 0.03", "N 0.00 2.83 0.03", "C 2.46 -2.81 -0.09", "C 3.68 -3.54 -0.01", "N 2.52 -1.43 -0.03", "N 2.47 1.41 0.02", "C 3.64 0.75 0.03", "C 1.17 3.50 0.03", "C 2.45 2.75 0.02", "C 3.67 -0.71 0.02", "C 4.91 -1.40 0.05", "C -3.68 -3.54 -0.01", "C -4.91 -1.40 0.05", "C -3.64 0.75 0.04", "C -1.23 -4.93 -0.10", "C -2.46 -2.81 -0.08", "C -1.22 -3.51 -0.19", "C -3.67 -0.71 0.03", "N -2.52 -1.43 -0.01", "N -2.47 1.41 0.03", "C -2.45 2.75 0.03", "C 1.23 -4.93 -0.10", "N 0.00 -2.86 -0.42", "C 1.22 -3.51 -0.19"], "top_of_the_path": ["S 0.00 -0.14 -0.23", "H -0.02 1.13 -0.72", "H 0.13 -0.79 -1.39", "C -1.17 3.52 0.01", "N 0.00 2.86 0.01", "C 2.45 -2.78 0.00", "C 3.67 -3.53 0.01", "N 2.47 -1.43 -0.01", "N 2.46 1.43 0.01", "C 3.61 0.74 0.00", "C 1.18 3.52 0.01", "C 2.45 2.78 0.00", "C 3.62 -0.74 -0.01", "C 4.89 -1.41 0.00", "C -3.67 -3.53 -0.01", "C -4.89 -1.41 -0.01", "C -3.62 0.74 -0.01", "C -1.23 -4.95 0.00", "C -2.45 -2.78 -0.01", "C -1.17 -3.52 0.00", "C -3.62 -0.74 -0.01", "N -2.46 -1.43 -0.02", "N -2.46 1.43 0.01", "C -2.45 2.77 0.01", "C 1.22 -4.95 0.01", "N 0.00 -2.86 -0.01", "C 1.17 -3.52 0.00"]}, "run_times": ["r²SCAN+rVV10 relaxations of the perfect sheet's unit in VASP, at eight lattice constants (2 atoms): 292 s on 8 vCPUs (AMD EPYC).", "r²SCAN+rVV10 relaxation in VASP, with any trials of other spin states, 6 runs (66 to 69 atoms): 354 to 6,828 s each on 16 vCPUs (AMD EPYC, Intel Xeon).", "r²SCAN+rVV10 relaxation in VASP, with any trials of other spin states (3 atoms): 152 s on 8 vCPUs (AMD EPYC).", "a search for resting places and paths, by the learned potential PET-MAD-S 1.6 (69 atoms): 521 s on 8 vCPUs (Intel Xeon).", "r²SCAN+rVV10 relaxation of one image across its path, in VASP, 33 runs (69 atoms): 190 to 3,670 s each on 16 vCPUs (AMD EPYC, Intel Xeon).", "r²SCAN+rVV10 search for a saddle in VASP, with the guest's vibrations and any trials of other spin states there, 2 runs (69 atoms): 15,563 to 16,472 s each on 16 vCPUs (AMD EPYC).", "single points in VASP, with any trials of other spin states, by r²SCAN+rVV10, rev-vdW-DF2, RPBE+D3(0), 5 runs (66 to 69 atoms): 1,938 to 10,164 s each on 16 vCPUs (AMD EPYC, Intel Xeon).", "single points in VASP, with any trials of other spin states, by r²SCAN+rVV10, HSE06+D3(BJ), 5 runs (66 to 69 atoms): 1,543 to 8,223 s each on 32 vCPUs (AMD EPYC, Intel Xeon).", "single points in VASP, with any trials of other spin states, by r²SCAN+rVV10 (66 atoms): 337 s on 16 vCPUs (Intel Xeon).", "the guest's vibrations by finite differences, in r²SCAN+rVV10, in VASP (3 atoms): 660 s on 8 vCPUs (AMD EPYC).", "single points in VASP, with any trials of other spin states, by r²SCAN+rVV10, rev-vdW-DF2, RPBE+D3(0) (3 atoms): 156 s on 8 vCPUs (AMD EPYC).", "single points in VASP, with any trials of other spin states, by r²SCAN+rVV10, HSE06+D3(BJ) (3 atoms): 140 s on 8 vCPUs (AMD EPYC).", "single points in VASP, with any trials of other spin states, by r²SCAN+rVV10 (3 atoms): 59 s on 8 vCPUs (AMD EPYC)."]}